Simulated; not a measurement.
{"formula": "Ni7Ge", "space_group": "P-6m2", "property": "magnetic moments under pressure", "method": {"name": "r²SCAN, from cells of slightly less and more volume with the shape and atoms relaxed, at 0 K", "program": "dft", "known_error": "In our tests of r²SCAN on three strongly magnetic metals, the net moment's fall with pressure was within 12% of the measured one in two of them, but three times too small in YFe₂, and in 29 crystals whose d ln m/d ln V was 1 or more, another meta-GGA found no magnetic order in half, and typically differed by a factor of two in the rest."}, "notes": ["The remaining notes are on the crystal's structure and ground state.", "r²SCAN can give a metal moments that are too large, or that the real one lacks, and can choose the wrong order."], "caution": "The crystal's structure or ground state is in some doubt; see the notes after the results.", "structure": {"cell": {"a": 4.951, "c": 4.074}, "sites": [["Ni", "1a", 0, 0, 0], ["Ni", "3j", 0.5031, 0.4969, 0], ["Ni", "3k", 0.8344, 0.1656, 0.5], ["Ge", "1d", "1/3", "2/3", 0.5]], "relaxed_in": "r²SCAN", "starting_structure": "a calculated one from the Alexandria database"}, "values": {"log_moment_slope_with_log_volume": 1.56, "hydrostatic_bulk_modulus_GPa": 208}, "ground_state": {"method": "r²SCAN", "program": "dft", "energy_above_hull_meV_per_atom": 53, "magnetic_order": "ferromagnetic"}, "notes_on_the_results": {"notes": ["With 2% less and more volume (steps of 0.02 in ln V), and the shape and atoms relaxed, in the same magnetic order, the pressure changes by +4.36 and −3.95 GPa, which is a bulk modulus of 208 GPa. Each 1% of volume changes a by 0.34% and c by 0.32%.", "The integral of the spin density's size, which is 0.58 μB per atom, changes by −3.22% when squeezed and by +3.03% when stretched, so d ln m/d ln V is 1.56. The net moment changes by −0.115 and +0.105 μB per formula unit.", "The remaining notes are on the crystal's structure and ground state.", "Another structure of this formula, one from Alexandria in space group Fm-3m, lies 32 meV per atom below the crystal."]}, "run_times": {"this_property": ["r²SCAN relaxation in a fixed cell, 7 runs (8 atoms, 1,200 k-points, spin-polarised): from 21 s (1 step) to 32 s (3 steps) on 16 vCPUs (AMD EPYC), summing to 3.2 min."]}}